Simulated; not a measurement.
{"material": "amorphous Ti₀.₈Nb₀.₂O₂.₁ on SiGe₃", "family": "amorphous insulators on silicon, germanium and other cubic channels", "design": {"channel": "SiGe3", "host": "Ti", "guest": "Nb", "share": 0.2, "nitrogen": 0}, "what": "one periodic stack of amorphous Ti₀.₈Nb₀.₂O₂.₁ and SiGe₃(001), with two interfaces", "formula": "Nb8Ti32Ge64O100Si24", "method": "A stack is periodic, with two abrupt interfaces on SiGe₃(001), and has no native oxide, interlayer, hydrogen or fixed charge. The insulator has just enough extra anions to take the electrons of the faces' cut bonds. The channel is an unstrained, ordered cell of eight atoms, and not a random alloy. The insulator was melted and quenched between the faces by the learned potential PET-MAD, with every mass set to 25 u, under restraints that keep the channel whole, its back bonds free of anions, the anions apart and the film unpolarised. Then r²SCAN relaxed it for up to about eight steps at one k-point, with the channel's inner planes held, and lined up the two sides by the potentials at their atoms. The insulator's edges are medians over 6 cells of the glass alone, which PET-MAD quenched and r²SCAN relaxed. They are from PBE0 with 1/ε∞ of exact exchange, in one snapshot of PET-MAD's zero-point and 300 K vibrations. The channel's edges are HSE06's at r²SCAN's lattice, with the valence edge raised as spin–orbit coupling raises r²SCAN's. The code is our DFT code, but for the channel's lattice and spin–orbit shift and the glass's ε∞, which are VASP's.", "check_against_measurements": {"summary": "This method failed its check, against internal photoemission from one group on 12 channels and photoemission from seven groups on silicon. Between channels, a change in the insulator's conduction edge over the channel's valence edge was 0.68 eV off (root mean square), where 0.5 was allowed and predicting no change gives 0.70. A change of insulator was 0.69 eV off for electrons, against 0.64, and 0.87 for holes, against 0.92. Without silica, both were about twice as far off as predicting no change. Against internal photoemission, the conduction edges of insulators other than silica lay 0.5 eV too low on silicon, on average, and 0.5 eV too high on germanium. Barriers for holes were 0.7 eV too high on average, and Al₂O₃'s and HfO₂'s on silicon 0.9 to 2.3 eV too high. Nine of the alloy channels weren't compared, SiGe among them. The channel's gap, which the barrier for electrons subtracts, is unchecked, as are the density, the permittivity and the bonds.", "properties": {}}, "caveats": ["The potential feels no long-range field, and it sets where the ions near the interface end up, and so the interface's dipole. Melting eight pairs again in r²SCAN moved their mean barriers by up to 0.7 eV, and the standard errors leave that out.", "A stack has a gap if r²SCAN gives it over 0.3 eV at its one k-point. The others are averaged in, and the mean is unsound if they are the majority.", "By our own rule, a cell is partly crystallised if its cations' strongest Bragg peak is over half a perfect crystal's. Glassy ones have 0.15 to 0.4 of it, and some lie between.", "The hybrid's gaps of these glasses can miss those of real films by about 2 eV either way. Silica's is 9.9 eV against a measured 8.9 (Afanas'ev and Stesmans, 2000)."], "this_stack": {"electron_barrier_ev": 0.543, "hole_barrier_ev": 3.31, "r2scan_gap_at_one_k_point_ev": 0.701}, "mean_of_all_stacks": {"electron_barrier_ev": 0.629, "hole_barrier_ev": 3.224, "percent_with_a_gap": 100.0}, "partly_crystallised": false, "strongest_bragg_peak_of_the_cations": 0.279, "mean_atom_of_the_channel_faces": {"bonds_to_insulator_anions": 2.062, "bonds_to_insulator_cations": 0.0, "bonds_along_the_face": 0.0, "share_with_under_four_bonds": 0.0}, "largest_force_left_ev_angstrom": 0.367, "quench_ps": 14.1, "structure_from_learned_potential": {"lattice_angstrom": [[11.229, 0.0, 0.0], [0.0, 11.229, 0.0], [0.0, 0.0, 32.723]], "sites_fractional": [["Ge", 0.0111, 0.024, 0.4279], ["Ge", 0.2235, 0.2326, 0.4286], ["Ge", 0.9789, 0.4778, 0.4259], ["Ge", 0.2676, 0.7744, 0.4302], ["Ge", 0.4867, 0.9791, 0.4301], ["Ge", 0.7694, 0.2758, 0.4206], ["Ge", 0.5167, 0.5132, 0.4285], ["Ge", 0.714, 0.7321, 0.4233], ["Ge", 0.3715, 0.1216, 0.3882], ["Ge", 0.3675, 0.622, 0.3878], ["Ge", 0.8732, 0.1235, 0.3823], ["Ge", 0.8699, 0.6247, 0.3857], ["Si", 0.1236, 0.3745, 0.3845], ["Si", 0.1261, 0.8813, 0.3874], ["Si", 0.6243, 0.3835, 0.3823], ["Si", 0.6159, 0.8766, 0.382], ["Si", 0.2488, 0.9997, 0.3441], ["Si", 0.2475, 0.4983, 0.3443], ["Si", 0.7463, 0.9972, 0.343], ["Si", 0.7497, 0.502, 0.3419], ["Ge", 0.0012, 0.251, 0.3419], ["Ge", 0.0019, 0.753, 0.3454], ["Ge", 0.4983, 0.2491, 0.3448], ["Ge", 0.4937, 0.7463, 0.3428], ["Ge", 0.1264, 0.1236, 0.3003], ["Ge", 0.3736, 0.3764, 0.3003], ["Ge", 0.1264, 0.6236, 0.3003], ["Ge", 0.3736, 0.8764, 0.3003], ["Ge", 0.6264, 0.1236, 0.3003], ["Ge", 0.8736, 0.3764, 0.3003], ["Ge", 0.6264, 0.6236, 0.3003], ["Ge", 0.8736, 0.8764, 0.3003], ["Ge", 0.0014, 0.9986, 0.2564], ["Ge", 0.2486, 0.2514, 0.2564], ["Ge", 0.0014, 0.4986, 0.2564], ["Ge", 0.2486, 0.7514, 0.2564], ["Ge", 0.5014, 0.9986, 0.2564], ["Ge", 0.7486, 0.2514, 0.2564], ["Ge", 0.5014, 0.4986, 0.2564], ["Ge", 0.7486, 0.7514, 0.2564], ["Ge", 0.3736, 0.1236, 0.2135], ["Ge", 0.3736, 0.6236, 0.2135], ["Ge", 0.8736, 0.1236, 0.2135], ["Ge", 0.8736, 0.6236, 0.2135], ["Si", 0.1264, 0.3764, 0.2135], ["Si", 0.1264, 0.8764, 0.2135], ["Si", 0.6264, 0.3764, 0.2135], ["Si", 0.6264, 0.8764, 0.2135], ["Si", 0.2486, 0.9986, 0.1716], ["Si", 0.2486, 0.4986, 0.1716], ["Si", 0.7486, 0.9986, 0.1716], ["Si", 0.7486, 0.4986, 0.1716], ["Ge", 0.0014, 0.2514, 0.1716], ["Ge", 0.0014, 0.7514, 0.1716], ["Ge", 0.5014, 0.2514, 0.1716], ["Ge", 0.5014, 0.7514, 0.1716], ["Ge", 0.1264, 0.1236, 0.1287], ["Ge", 0.3736, 0.3764, 0.1287], ["Ge", 0.1264, 0.6236, 0.1287], ["Ge", 0.3736, 0.8764, 0.1287], ["Ge", 0.6264, 0.1236, 0.1287], ["Ge", 0.8736, 0.3764, 0.1287], ["Ge", 0.6264, 0.6236, 0.1287], ["Ge", 0.8736, 0.8764, 0.1287], ["Ge", 0.0035, 0.9995, 0.0841], ["Ge", 0.2466, 0.2518, 0.0852], ["Ge", 0.0032, 0.5001, 0.0833], ["Ge", 0.25, 0.7482, 0.0831], ["Ge", 0.5072, 0.9941, 0.0842], ["Ge", 0.7507, 0.2455, 0.0844], ["Ge", 0.5048, 0.4958, 0.0837], ["Ge", 0.7471, 0.7485, 0.0826], ["Ge", 0.369, 0.1153, 0.0461], ["Ge", 0.3619, 0.6017, 0.0407], ["Ge", 0.8714, 0.1161, 0.0408], ["Ge", 0.8672, 0.6152, 0.0393], ["Si", 0.1355, 0.3827, 0.0407], ["Si", 0.1296, 0.8814, 0.0405], ["Si", 0.6301, 0.3673, 0.0413], ["Si", 0.6273, 0.8719, 0.0374], ["Si", 0.2828, 0.9752, 0.9997], ["Si", 0.2719, 0.4588, 0.9856], ["Si", 0.7714, 0.9765, 0.9961], ["Si", 0.7719, 0.4604, 0.9978], ["Ge", 0.9888, 0.2639, 0.0028], ["Ge", 0.9787, 0.7714, 0.0027], ["Ge", 0.4803, 0.2511, 0.0033], ["Ge", 0.4772, 0.7476, 0.9984], ["Ti", 0.1544, 0.5256, 0.8503], ["O", 0.3006, 0.234, 0.9093], ["O", 0.2791, 0.0468, 0.9575], ["O", 0.113, 0.9603, 0.7356], ["O", 0.2478, 0.7722, 0.6781], ["Ti", 0.5128, 0.8574, 0.6101], ["O", 0.2553, 0.0726, 0.7996], ["O", 0.3989, 0.709, 0.869], ["Ti", 0.0124, 0.9906, 0.6279], ["O", 0.8803, 0.3715, 0.9855], ["Nb", 0.7145, 0.5, 0.6684], ["O", 0.8674, 0.9495, 0.7662], ["Ti", 0.4554, 0.4191, 0.8396], ["O", 0.9532, 0.1155, 0.8129], ["O", 0.0922, 0.6203, 0.5555], ["O", 0.7667, 0.5317, 0.8758], ["O", 0.4722, 0.4472, 0.4743], ["O", 0.5146, 0.4878, 0.9002], ["O", 0.3329, 0.412, 0.5537], ["O", 0.9287, 0.9885, 0.4712], ["Ti", 0.0785, 0.6634, 0.5022], ["O", 0.748, 0.0197, 0.5278], ["Nb", 0.1447, 0.2803, 0.9158], ["Ti", 0.7981, 0.0524, 0.8078], ["O", 0.0527, 0.6345, 0.6493], ["O", 0.8682, 0.6292, 0.6006], ["O", 0.3935, 0.3083, 0.8066], ["O", 0.3822, 0.8709, 0.4468], ["O", 0.5064, 0.7252, 0.7627], ["O", 0.285, 0.6248, 0.6077], ["O", 0.4909, 0.0789, 0.7727], ["O", 0.4924, 0.7169, 0.9423], ["O", 0.5274, 0.9626, 0.9159], ["O", 0.6737, 0.6373, 0.6402], ["O", 0.8709, 0.3394, 0.8284], ["Ti", 0.3922, 0.3451, 0.5081], ["O", 0.3663, 0.8602, 0.9931], ["O", 0.9681, 0.9989, 0.6828], ["Ti", 0.3891, 0.6988, 0.8064], ["O", 0.9251, 0.4226, 0.5661], ["O", 0.2702, 0.7452, 0.7625], ["O", 0.2695, 0.1211, 0.7221], ["O", 0.7546, 0.0737, 0.8651], ["O", 0.4245, 0.8611, 0.813], ["O", 0.3854, 0.9072, 0.733], ["O", 0.3464, 0.862, 0.6069], ["Nb", 0.1792, 0.0047, 0.8522], ["O", 0.6905, 0.4445, 0.7691], ["O", 0.697, 0.537, 0.5531], ["O", 0.7439, 0.8159, 0.4673], ["O", 0.7834, 0.8158, 0.5563], ["Ti", 0.9516, 0.8899, 0.7272], ["O", 0.0912, 0.5312, 0.7315], ["O", 0.8703, 0.5104, 0.692], ["O", 0.2101, 0.7247, 0.4769], ["O", 0.8692, 0.8759, 0.9845], ["O", 0.6414, 0.8864, 0.7235], ["Ti", 0.3833, 0.5843, 0.9081], ["O", 0.9134, 0.7445, 0.8732], ["O", 0.9637, 0.7715, 0.5013], ["O", 0.6186, 0.6237, 0.4447], ["O", 0.5138, 0.1574, 0.8804], ["Ti", 0.5142, 0.8149, 0.897], ["O", 0.0931, 0.9116, 0.8924], ["O", 0.5016, 0.7835, 0.6686], ["O", 0.7111, 0.2783, 0.9159], ["O", 0.578, 0.9918, 0.5841], ["O", 0.1155, 0.1297, 0.4462], ["Ti", 0.2245, 0.7697, 0.622], ["Ti", 0.7689, 0.3968, 0.5692], ["Nb", 0.5426, 0.9166, 0.7721], ["O", 0.087, 0.8588, 0.6107], ["Nb", 0.6564, 0.1203, 0.9076], ["O", 0.1603, 0.6438, 0.8863], ["O", 0.5794, 0.435, 0.6898], ["O", 0.5525, 0.0287, 0.4749], ["Ti", 0.7249, 0.3313, 0.8061], ["O", 0.0403, 0.5886, 0.8151], ["O", 0.6972, 0.214, 0.4632], ["Ti", 0.6716, 0.4347, 0.9055], ["O", 0.7381, 0.3944, 0.625], ["O", 0.4883, 0.2202, 0.521], ["O", 0.6942, 0.8669, 0.6335], ["O", 0.1721, 0.405, 0.9527], ["O", 0.0373, 0.5375, 0.4707], ["O", 0.4759, 0.2662, 0.7224], ["O", 0.3201, 0.9981, 0.8779], ["O", 0.2745, 0.292, 0.4747], ["O", 0.7262, 0.1793, 0.7856], ["Ti", 0.2454, 0.9356, 0.7676], ["Ti", 0.127, 0.6436, 0.7727], ["O", 0.6691, 0.9365, 0.8062], ["O", 0.3903, 0.5754, 0.7107], ["Ti", 0.278, 0.4643, 0.6038], ["Nb", 0.3851, 0.7445, 0.7076], ["Ti", 0.7753, 0.681, 0.856], ["O", 0.1335, 0.0934, 0.6427], ["O", 0.1024, 0.3263, 0.7912], ["Ti", 0.398, 0.1011, 0.9184], ["O", 0.1055, 0.1589, 0.8688], ["O", 0.2569, 0.5794, 0.8072], ["Nb", 0.6373, 0.1444, 0.5099], ["Ti", 0.6897, 0.7854, 0.6836], ["O", 0.3618, 0.3971, 0.6476], ["O", 0.5097, 0.1676, 0.9579], ["Ti", 0.6363, 0.5996, 0.7688], ["O", 0.5591, 0.7406, 0.5795], ["O", 0.0794, 0.3831, 0.8729], ["O", 0.8749, 0.3711, 0.444], ["O", 0.0581, 0.2474, 0.7091], ["Ti", 0.1205, 0.1011, 0.6977], ["O", 0.1614, 0.8758, 0.8139], ["O", 0.6544, 0.7685, 0.8776], ["O", 0.3058, 0.5743, 0.9561], ["O", 0.0336, 0.7256, 0.9547], ["O", 0.7288, 0.0426, 0.9552], ["Ti", 0.7391, 0.9548, 0.5842], ["Ti", 0.0107, 0.2566, 0.8301], ["O", 0.043, 0.2065, 0.9543], ["Ti", 0.7206, 0.6717, 0.5822], ["O", 0.7154, 0.2609, 0.5448], ["Ti", 0.0075, 0.5424, 0.594], ["Ti", 0.843, 0.8816, 0.5022], ["O", 0.6123, 0.3614, 0.8461], ["Ti", 0.416, 0.4145, 0.6974], ["O", 0.8774, 0.0287, 0.6005], ["O", 0.3837, 0.3674, 0.985], ["O", 0.7415, 0.6726, 0.8011], ["O", 0.1261, 0.433, 0.6116], ["Ti", 0.05, 0.7602, 0.9018], ["O", 0.6765, 0.6391, 0.7167], ["Nb", 0.3792, 0.1984, 0.7596], ["O", 0.8622, 0.7759, 0.6923], ["O", 0.3158, 0.4697, 0.8713], ["O", 0.2807, 0.3597, 0.7331], ["O", 0.4951, 0.5539, 0.8095], ["O", 0.7026, 0.4996, 0.9565], ["Ti", 0.1243, 0.3669, 0.7384], ["O", 0.0285, 0.7426, 0.7412], ["Ti", 0.9756, 0.6348, 0.6947]]}, "structure_after_r2scan": {"lattice_angstrom": [[11.229, 0.0, 0.0], [0.0, 11.229, 0.0], [0.0, 0.0, 32.723]], "sites_fractional": [["Ge", 0.0147, 0.0239, 0.4284], ["Ge", 0.224, 0.2325, 0.4292], ["Ge", 0.9802, 0.4791, 0.4252], ["Ge", 0.2706, 0.7763, 0.4311], ["Ge", 0.4884, 0.9778, 0.4307], ["Ge", 0.7727, 0.2769, 0.4213], ["Ge", 0.5197, 0.5148, 0.4282], ["Ge", 0.7171, 0.7311, 0.4237], ["Ge", 0.3736, 0.1225, 0.3896], ["Ge", 0.3683, 0.6228, 0.3889], ["Ge", 0.8735, 0.1219, 0.3837], ["Ge", 0.8714, 0.6254, 0.3858], ["Si", 0.1259, 0.3749, 0.3853], ["Si", 0.1291, 0.8818, 0.3882], ["Si", 0.6264, 0.3826, 0.3833], ["Si", 0.6188, 0.8763, 0.3833], ["Si", 0.2507, 0.0009, 0.3442], ["Si", 0.2487, 0.4991, 0.3441], ["Si", 0.7469, 0.9974, 0.3429], ["Si", 0.7502, 0.5021, 0.3419], ["Ge", 0.0014, 0.2511, 0.3423], ["Ge", 0.0037, 0.7542, 0.3451], ["Ge", 0.4995, 0.2496, 0.3447], ["Ge", 0.495, 0.7471, 0.3432], ["Ge", 0.1264, 0.1236, 0.3003], ["Ge", 0.3736, 0.3764, 0.3003], ["Ge", 0.1264, 0.6236, 0.3003], ["Ge", 0.3736, 0.8764, 0.3003], ["Ge", 0.6264, 0.1236, 0.3003], ["Ge", 0.8736, 0.3764, 0.3003], ["Ge", 0.6264, 0.6236, 0.3003], ["Ge", 0.8736, 0.8764, 0.3003], ["Ge", 0.0014, 0.9986, 0.2564], ["Ge", 0.2486, 0.2514, 0.2564], ["Ge", 0.0014, 0.4986, 0.2564], ["Ge", 0.2486, 0.7514, 0.2564], ["Ge", 0.5014, 0.9986, 0.2564], ["Ge", 0.7486, 0.2514, 0.2564], ["Ge", 0.5014, 0.4986, 0.2564], ["Ge", 0.7486, 0.7514, 0.2564], ["Ge", 0.3736, 0.1236, 0.2135], ["Ge", 0.3736, 0.6236, 0.2135], ["Ge", 0.8736, 0.1236, 0.2135], ["Ge", 0.8736, 0.6236, 0.2135], ["Si", 0.1264, 0.3764, 0.2135], ["Si", 0.1264, 0.8764, 0.2135], ["Si", 0.6264, 0.3764, 0.2135], ["Si", 0.6264, 0.8764, 0.2135], ["Si", 0.2486, 0.9986, 0.1716], ["Si", 0.2486, 0.4986, 0.1716], ["Si", 0.7486, 0.9986, 0.1716], ["Si", 0.7486, 0.4986, 0.1716], ["Ge", 0.0014, 0.2514, 0.1716], ["Ge", 0.0014, 0.7514, 0.1716], ["Ge", 0.5014, 0.2514, 0.1716], ["Ge", 0.5014, 0.7514, 0.1716], ["Ge", 0.1264, 0.1236, 0.1287], ["Ge", 0.3736, 0.3764, 0.1287], ["Ge", 0.1264, 0.6236, 0.1287], ["Ge", 0.3736, 0.8764, 0.1287], ["Ge", 0.6264, 0.1236, 0.1287], ["Ge", 0.8736, 0.3764, 0.1287], ["Ge", 0.6264, 0.6236, 0.1287], ["Ge", 0.8736, 0.8764, 0.1287], ["Ge", 0.0043, 0.9984, 0.085], ["Ge", 0.244, 0.2547, 0.086], ["Ge", 0.0036, 0.5, 0.0839], ["Ge", 0.2505, 0.7512, 0.0823], ["Ge", 0.5037, 0.996, 0.0846], ["Ge", 0.7513, 0.2463, 0.0862], ["Ge", 0.5019, 0.5014, 0.083], ["Ge", 0.7431, 0.7512, 0.083], ["Ge", 0.3666, 0.121, 0.0468], ["Ge", 0.3631, 0.6127, 0.0371], ["Ge", 0.8719, 0.1179, 0.0432], ["Ge", 0.867, 0.6181, 0.0413], ["Si", 0.1348, 0.3825, 0.04], ["Si", 0.1303, 0.8854, 0.0393], ["Si", 0.633, 0.3699, 0.0436], ["Si", 0.6225, 0.876, 0.0369], ["Si", 0.2712, 0.9973, 0.998], ["Si", 0.2807, 0.4521, 0.989], ["Si", 0.7737, 0.9778, 1.0], ["Si", 0.7728, 0.4643, 0.0009], ["Ge", 0.9852, 0.2644, 0.0048], ["Ge", 0.9777, 0.7708, 0.0047], ["Ge", 0.489, 0.2516, 0.0064], ["Ge", 0.4639, 0.7722, 0.9948], ["Ti", 0.1579, 0.4986, 0.8538], ["O", 0.3154, 0.2097, 0.8984], ["O", 0.2555, 0.0835, 0.9579], ["O", 0.1144, 0.9495, 0.7426], ["O", 0.2533, 0.769, 0.6842], ["Ti", 0.5235, 0.8529, 0.6162], ["O", 0.2753, 0.0544, 0.8099], ["O", 0.377, 0.6964, 0.8696], ["Ti", 0.0195, 0.9845, 0.6329], ["O", 0.8802, 0.3757, 0.9881], ["Nb", 0.7156, 0.4918, 0.6739], ["O", 0.8736, 0.9379, 0.7706], ["Ti", 0.4612, 0.4078, 0.8443], ["O", 0.966, 0.1083, 0.8129], ["O", 0.0996, 0.6028, 0.5558], ["O", 0.7697, 0.5349, 0.8778], ["O", 0.4747, 0.4485, 0.4746], ["O", 0.521, 0.485, 0.9034], ["O", 0.3409, 0.4143, 0.555], ["O", 0.9345, 0.9835, 0.4725], ["Ti", 0.0816, 0.6605, 0.5035], ["O", 0.7532, 0.0181, 0.5306], ["Nb", 0.1614, 0.242, 0.9224], ["Ti", 0.8095, 0.0486, 0.8116], ["O", 0.0521, 0.618, 0.6537], ["O", 0.8795, 0.6299, 0.6009], ["O", 0.4074, 0.3, 0.8079], ["O", 0.385, 0.8713, 0.4494], ["O", 0.5088, 0.717, 0.767], ["O", 0.2908, 0.627, 0.6114], ["O", 0.5045, 0.0695, 0.7762], ["O", 0.4701, 0.7295, 0.9391], ["O", 0.5512, 0.9627, 0.9158], ["O", 0.6877, 0.6311, 0.6445], ["O", 0.884, 0.328, 0.8356], ["Ti", 0.3951, 0.3473, 0.5079], ["O", 0.3665, 0.8957, 0.9851], ["O", 0.975, 0.986, 0.6879], ["Ti", 0.3913, 0.6826, 0.8114], ["O", 0.9273, 0.4104, 0.5732], ["O", 0.2751, 0.7402, 0.7699], ["O", 0.2693, 0.1038, 0.7327], ["O", 0.7775, 0.0757, 0.8688], ["O", 0.455, 0.8455, 0.8242], ["O", 0.3927, 0.8985, 0.7414], ["O", 0.3567, 0.8665, 0.6144], ["Nb", 0.1993, 0.9824, 0.8608], ["O", 0.7051, 0.4387, 0.775], ["O", 0.7012, 0.5295, 0.5583], ["O", 0.7529, 0.8104, 0.4688], ["O", 0.7825, 0.8136, 0.5594], ["Ti", 0.9566, 0.8749, 0.7321], ["O", 0.0936, 0.5155, 0.7355], ["O", 0.8702, 0.4985, 0.6974], ["O", 0.2102, 0.7239, 0.4776], ["O", 0.8683, 0.8756, 0.9872], ["O", 0.6497, 0.8766, 0.7294], ["Ti", 0.3903, 0.5836, 0.9117], ["O", 0.9025, 0.7548, 0.8745], ["O", 0.9687, 0.7707, 0.5077], ["O", 0.6205, 0.6246, 0.4457], ["O", 0.5296, 0.1542, 0.8825], ["Ti", 0.4931, 0.8323, 0.8904], ["O", 0.1116, 0.8859, 0.899], ["O", 0.5088, 0.7735, 0.6748], ["O", 0.7176, 0.28, 0.92], ["O", 0.5845, 0.9858, 0.5891], ["O", 0.1156, 0.1313, 0.4477], ["Ti", 0.2371, 0.7714, 0.6275], ["Ti", 0.7699, 0.3879, 0.5747], ["Nb", 0.5545, 0.9054, 0.7779], ["O", 0.0945, 0.8525, 0.6166], ["Nb", 0.6738, 0.1193, 0.9103], ["O", 0.1398, 0.6164, 0.8888], ["O", 0.5793, 0.4332, 0.6977], ["O", 0.5605, 0.03, 0.4751], ["Ti", 0.738, 0.3253, 0.8121], ["O", 0.0436, 0.5664, 0.8176], ["O", 0.7083, 0.2198, 0.467], ["Ti", 0.6784, 0.4367, 0.9089], ["O", 0.7363, 0.386, 0.6308], ["O", 0.494, 0.2233, 0.5203], ["O", 0.7008, 0.8642, 0.6392], ["O", 0.2025, 0.3657, 0.9556], ["O", 0.033, 0.5416, 0.471], ["O", 0.4764, 0.2522, 0.7218], ["O", 0.3435, 0.9565, 0.8885], ["O", 0.277, 0.2925, 0.4756], ["O", 0.7348, 0.1752, 0.7901], ["Ti", 0.2503, 0.9306, 0.773], ["Ti", 0.1322, 0.6258, 0.7772], ["O", 0.6805, 0.9341, 0.8118], ["O", 0.387, 0.5679, 0.7164], ["Ti", 0.2866, 0.4657, 0.6048], ["Nb", 0.3908, 0.7368, 0.7135], ["Ti", 0.7645, 0.6854, 0.8588], ["O", 0.1387, 0.0875, 0.6503], ["O", 0.1159, 0.3194, 0.799], ["Ti", 0.4152, 0.0966, 0.9192], ["O", 0.1068, 0.1252, 0.8744], ["O", 0.2596, 0.5621, 0.8097], ["Nb", 0.6411, 0.1444, 0.5104], ["Ti", 0.6967, 0.7785, 0.6876], ["O", 0.3698, 0.3995, 0.6494], ["O", 0.511, 0.1611, 0.9609], ["Ti", 0.6395, 0.5898, 0.7724], ["O", 0.5651, 0.735, 0.586], ["O", 0.0977, 0.3511, 0.88], ["O", 0.8789, 0.3715, 0.4443], ["O", 0.0571, 0.2328, 0.7178], ["Ti", 0.1201, 0.0889, 0.7048], ["O", 0.169, 0.8663, 0.8208], ["O", 0.6314, 0.7573, 0.8772], ["O", 0.2963, 0.5621, 0.9551], ["O", 0.0179, 0.7128, 0.9559], ["O", 0.7387, 0.0498, 0.959], ["Ti", 0.7449, 0.9538, 0.5858], ["Ti", 0.0216, 0.2407, 0.8363], ["O", 0.0294, 0.2018, 0.9564], ["Ti", 0.7295, 0.6661, 0.5858], ["O", 0.7162, 0.2543, 0.5503], ["Ti", 0.0154, 0.5337, 0.5961], ["Ti", 0.8482, 0.8806, 0.5036], ["O", 0.6221, 0.3572, 0.8504], ["Ti", 0.4155, 0.4088, 0.7003], ["O", 0.8858, 0.0217, 0.6051], ["O", 0.404, 0.3746, 0.988], ["O", 0.7394, 0.6723, 0.8035], ["O", 0.1376, 0.4282, 0.6141], ["Ti", 0.0407, 0.7426, 0.9035], ["O", 0.6801, 0.6313, 0.7208], ["Nb", 0.393, 0.1875, 0.7626], ["O", 0.8676, 0.7638, 0.697], ["O", 0.3237, 0.4621, 0.8736], ["O", 0.2832, 0.3478, 0.7355], ["O", 0.498, 0.5429, 0.8131], ["O", 0.7056, 0.5054, 0.9592], ["Ti", 0.1288, 0.3539, 0.7449], ["O", 0.0346, 0.7284, 0.7456], ["Ti", 0.9792, 0.6201, 0.6994]]}, "definitions": "The barrier for holes is the channel's valence edge less the insulator's, and that for electrons is the insulator's conduction edge less the channel's. By our own rule, the glass's valence edge passes over one filled level for every 20 anions, which in oxides usually puts it 0.2 to 0.7 eV under the highest, and with nitrogen can put it further. Its conduction edge passes over up to as many empty levels that are spread over fewer than ten atoms.", "run_times": ["r²SCAN and HSE06 on the channel's crystal in our DFT code (8 atoms): 227 s on 16 vCPUs (AMD EPYC).", "melt, quench and vibrations of the glass with PET-MAD, 6 runs (93 atoms): 1,350 to 1,424 s each on 4 vCPUs (AMD EPYC).", "r²SCAN relaxation of the glass in our DFT code, 6 runs (93 atoms): 85 to 488 s each on 16 vCPUs (AMD EPYC, Intel Xeon).", "levels of the glass in our DFT code, once with HSE06 and twice with dielectric-dependent PBE0, 6 runs (93 atoms): 209 to 400 s each on 16 vCPUs (AMD EPYC, Intel Xeon).", "melt and quench of the insulator on the channel with PET-MAD, 10 runs (228 atoms): 442 to 1,619 s each on 16 vCPUs (AMD EPYC, Intel Xeon).", "r²SCAN relaxation of the stack in our DFT code, 10 runs (228 atoms): 303 to 795 s each on 16 vCPUs (Intel Xeon)."]}